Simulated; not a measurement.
{"formula": "SrSnS3", "space_group": "Pnma", "property": "point defect", "of": {"defect": "Sn on Sr's site"}, "method": {"name": "r²SCAN supercell at one k-point, searched from several starting structures in PBEsol, corrected for its size, and set against HSE06's band edges", "program": "VASP 6.6.1, with our DFT code for the band edges and the permittivity, and pydefect 0.10.1 for the correction"}, "notes": ["Charges from +2 to 0 were calculated, in a supercell of 80 atoms whose images lie 11.4 Å apart. There, at one mean-value k-point, away from Γ, VASP relaxed ten defect structures with PBEsol, and then, with r²SCAN, the best at each charge that the defect held. A relaxation stops, often at its first step in the second functional, once it is predicted to gain under 4 meV more in the first or 8 meV in the second, and that gain is counted. One that runs out of steps may have up to 50 meV left. The size correction (after Kumagai and Oba) uses a static permittivity of 14 to 20 by axis.", "The remaining notes are on the crystal's structure and ground state.", "The gap in r²SCAN is typically 20 to 30% too narrow, by our tests."], "caution": "Some of these results are doubtful; see the notes after them.", "values": {"host_band_gap_eV": 1.61, "stable_charges": [0], "further_charges_may_be_stable": true, "transition_levels": [], "formation_energy_with_fermi_level_at_valence_band_top_eV": {"+2": 0.56, "+1": 0.36, "0": 0.27}, "formation_energy_with_fermi_level_in_mid_gap_eV": 0.27, "growth_for_these_energies": {"favours_the_defect": "most", "chemical_potentials_from_elements_at_0_K_eV": {"Sn": -0.48, "Sr": -4.53}, "in_equilibrium_with": ["solid SnS₂ from the Materials Project", "solid Sr₂SnS₄ (structure by analogy)", "solid Sn₂S₃ from the Materials Project"]}, "opposite_growth": {"chemical_potentials_from_elements_at_0_K_eV": {"Sn": -1.16, "Sr": -4.86}, "in_equilibrium_with": ["solid SnS₂ from the Materials Project", "solid Sr₂SnS₄ (structure by analogy)", "solid Sr₂SnS₅ (structure by analogy)"], "adds_to_formation_energy_eV": 0.34}}, "structure": {"cell": {"a": 8.336, "b": 3.888, "c": 14.179}, "sites": [["Sr", "4c", 0.0754, 0.25, 0.1769], ["Sn", "4c", 0.3278, 0.25, 0.9422], ["S", "4c", 0.2039, 0.25, 0.785], ["S", "4c", 0.3472, 0.25, 0.5047], ["S", "4c", 0.4737, 0.25, 0.1043]], "relaxed_in": "r²SCAN", "starting_structure": "a calculated one from the Materials Project"}, "ground_state": {"method": "r²SCAN", "program": "our DFT code", "energy_above_hull_meV_per_atom": 4, "magnetic_order": "none"}, "notes_on_the_results": {"notes": ["Aligned by the mean electrostatic potential, HSE06's valence-band top lies 0.36 eV below r²SCAN's, and its conduction-band bottom 0.12 eV above r²SCAN's, whose gap is 1.12 eV with the supercell's settings. These values leave out spin–orbit coupling, which hardly changes the ground state's gap. Unless it is said below, a deep level stays put while those edges move, so its depth changes by that edge's shift.", "The defect is neutral at every Fermi level, with no level in the gap. No positive state was found to be stable in the gap (though the crossing (+1/0) lies only 0.08 eV inside the valence band).", "At a charge of 0, it has 6 S at 2.73 to 3.31 Å, where Sr had 9 S at 3.08 to 3.48 Å (of which 3 S are now 3.48 to 4.00 Å away), and lies 0.5 Å off the site.", "These energies put the crystal 4 meV per atom above its competing phases of other formulas, which is within the functional's error, so it is taken as level with them, which narrows the chemical potentials' range or fixes them.", "No run was made at a negative charge, since the search stops where PBEsol shows no level of the defect's own for more electrons, so such a state isn't ruled out. Not every starting structure settled in the search for a distortion that traps an electron at a charge of +2, so a lower state at a charge of +1 may have been missed.", "The charge +1 would be stable if its energy weren't taken to move with the valence-band top from r²SCAN to HSE06. In our runs HSE06 gave about two thirds of such defects a positive charge, so any level near that band may be wrong, and +1 may be stable.", "At a charge of +2 and +1, where it isn't stable, the last carriers may be the band's own, which only so small a cell holds near the defect. Only the nearest neighbours are listed, so longer bonds may be left out."], "on_the_method": {"known_error": "This sort of defect wasn't checked systematically, but donors' levels deeper than 0.1 eV were 0.4 eV from measured ones on average, and anion vacancies' 0.6 eV; formation energies were 0.5 eV off for Schottky and Frenkel pairs, nearly all in halides, and a like calculation of neutral oxygen vacancies was 0.8 eV off."}}, "run_times": {"this_property": ["Our DFT code, r²SCAN single point (20 atoms, 24 k-points): 17 s on 4 vCPUs (AMD EPYC).", "Our DFT code, HSE06 single point with band energies (20 atoms, 32 k-points, bands at 4 k-points): 2.6 min on 32 vCPUs (AMD EPYC).", "Our DFT code, r²SCAN single point with band energies (20 atoms, 42 k-points, bands at 4 k-points): 23 s on 4 vCPUs (AMD EPYC).", "Our DFT code, r²SCAN DFPT Γ-point phonons, permittivity and Born charges with their ground state (20 atoms, 60 k-points, further k-points of its own for the field's response): 1.7 min on 16 vCPUs (AMD EPYC).", "pydefect, finite-size charge corrections, 7 runs: 2 to 3 s each on 4 vCPUs (AMD EPYC), summing to 16 s.", "Its runs, timed or not, include those on the perfect crystal, and any on an element, but not those behind its hull of competing phases."]}}